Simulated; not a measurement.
{"material": "amorphous Zr₀.₆Hf₀.₄O₁.₂₂N₀.₅₂ on 4H-SiC", "family": "amorphous insulators on GaN and silicon carbide", "design": {"channel": "4H-SiC", "host": "Zr", "guest": "Hf", "share": 0.4, "nitrogen": 0.3}, "what": "one cell of amorphous Zr₀.₆Hf₀.₄O₁.₂₂N₀.₅₂", "formula": "Hf15Zr23N20O46", "method": "Quenched from the melt with the learned potential PET-MAD, which also gave the vibrations, and relaxed with its cell in r²SCAN (our DFT code). The gap with vibrations is from one snapshot, so its difference from the gap at rest is noisy. A gap is at Γ. It passes over one filled level for every 20 anions, and up to as many empty ones that are spread over fewer than ten atoms. The optical permittivity is from r²SCAN in VASP.", "check_against_measurements": {"summary": "Barriers for holes were compared with 18 photoemission values from three groups, mostly of simple oxides on GaN. A change of insulator within one group's values was 0.63 eV off, against 1.03 eV for predicting no change, but among the metal oxides alone it was hardly better than predicting no change. Barriers for electrons failed the same check (1.6 eV off, no better than no change), and oxynitrides, the interface's own dipole and the other properties are unchecked.", "properties": {"barrier for holes": {"bar": "missed, with an error in a change of 0.63 eV, where 0.5 was allowed and predicting no change gives 1.03", "least_change_taken_as_resolved": "0.65 eV"}}, "failed": {"barrier for electrons": "an error in a change of 1.63 eV, against a bar of 0.50 and 1.60 for predicting no change"}}, "known_limit": "Against 12 measured cases on GaN and SiC, ten of this method's conduction edges were within about 0.8 eV, as often high as low. MgO's was about 3 eV too low, and that of an oxide of Al and Ti 1.5 eV too high. So a change in the barrier for electrons between insulators was no better than predicting none.", "caveats": ["By our own rule, a cell is partly crystallised if its cations' strongest Bragg peak is over half a perfect crystal's. Glassy ones have 0.15 to 0.4 of it, and some lie between.", "The hybrid's gaps of these glasses can miss those of real films by about 2 eV either way. Silica's is 9.9 eV against a measured 8.9 (Afanas'ev and Stesmans, 2000), and MgO's barriers on GaN are 2.3 eV for holes and 0.1 for electrons, against a measured 1.2 and 2.8 (Supardan and colleagues, 2019)."], "quench_ps": 13.8, "partly_crystallised": false, "density_g_cm3": 7.248, "optical_permittivity_zz": 5.695, "gap_ev": {"r2scan": 3.061, "hse06": 3.881, "dielectric_dependent_pbe0": 4.034, "dielectric_dependent_pbe0_with_vibrations": 3.918}, "cations": {"Hf": {"anions_around": 6.533, "median_bond_angstrom": 2.154}, "Zr": {"anions_around": 6.565, "median_bond_angstrom": 2.156}}, "largest_force_left_ev_angstrom": 0.068, "structure_from_learned_potential": {"lattice_angstrom": [[11.056, 0.0, 0.0], [0.0, 11.056, 0.0], [0.0, 0.0, 11.056]], "sites_fractional": [["N", 0.5995, 0.5022, 0.3806], ["O", 0.3681, 0.6912, 0.9995], ["Zr", 0.3567, 0.0575, 0.6961], ["O", 0.8418, 0.0262, 0.4659], ["Hf", 0.4417, 0.5423, 0.4946], ["Zr", 0.6345, 0.1541, 0.6439], ["O", 0.5521, 0.7672, 0.2785], ["N", 0.2472, 0.138, 0.1307], ["Zr", 0.1808, 0.7271, 0.99], ["O", 0.7338, 0.2437, 0.9131], ["O", 0.4682, 0.2822, 0.2624], ["O", 0.9896, 0.0568, 0.0923], ["Zr", 0.583, 0.4192, 0.2126], ["O", 0.8268, 0.2132, 0.6391], ["O", 0.582, 0.0009, 0.334], ["Zr", 0.7118, 0.687, 0.6455], ["Hf", 0.7478, 0.6131, 0.9911], ["N", 0.393, 0.7195, 0.5655], ["Zr", 0.1686, 0.0373, 0.4819], ["O", 0.5881, 0.7771, 0.7544], ["Zr", 0.8999, 0.8494, 0.4609], ["O", 0.8425, 0.9988, 0.9166], ["Hf", 0.2153, 0.7148, 0.4765], ["Hf", 0.8901, 0.0577, 0.7333], ["O", 0.9767, 0.2905, 0.0952], ["Zr", 0.5994, 0.9211, 0.1534], ["O", 0.0819, 0.8497, 0.487], ["O", 0.0294, 0.105, 0.6102], ["Zr", 0.9807, 0.7559, 0.7801], ["O", 0.0735, 0.5898, 0.8933], ["N", 0.6731, 0.7917, 0.0349], ["Zr", 0.0614, 0.4271, 0.9875], ["O", 0.8298, 0.6606, 0.4825], ["Hf", 0.1896, 0.5436, 0.7415], ["O", 0.1646, 0.3828, 0.8275], ["N", 0.4624, 0.336, 0.0232], ["Zr", 0.2642, 0.963, 0.2268], ["Hf", 0.9444, 0.2353, 0.4858], ["O", 0.8121, 0.8196, 0.3035], ["N", 0.4176, 0.8995, 0.1354], ["O", 0.2292, 0.3695, 0.2986], ["Hf", 0.3214, 0.3028, 0.1463], ["Hf", 0.7375, 0.1058, 0.3409], ["N", 0.8919, 0.2075, 0.2974], ["Hf", 0.3953, 0.7137, 0.1944], ["O", 0.4915, 0.1686, 0.777], ["N", 0.6505, 0.2301, 0.4582], ["Hf", 0.56, 0.2165, 0.9325], ["N", 0.805, 0.7121, 0.8344], ["O", 0.8192, 0.4958, 0.6576], ["N", 0.1088, 0.2066, 0.4081], ["N", 0.0549, 0.3678, 0.5939], ["Zr", 0.352, 0.008, 0.9746], ["Zr", 0.4643, 0.8928, 0.4608], ["O", 0.7333, 0.0605, 0.1567], ["O", 0.2903, 0.9277, 0.5842], ["N", 0.8582, 0.4088, 0.4222], ["O", 0.3106, 0.819, 0.3512], ["O", 0.0149, 0.8062, 0.956], ["Zr", 0.1645, 0.5372, 0.2468], ["N", 0.3351, 0.054, 0.3744], ["O", 0.4081, 0.3572, 0.4928], ["N", 0.2087, 0.908, 0.0262], ["Zr", 0.126, 0.2211, 0.7434], ["Hf", 0.8223, 0.3502, 0.7854], ["N", 0.9599, 0.2028, 0.8406], ["O", 0.054, 0.6396, 0.6508], ["O", 0.2586, 0.521, 0.5688], ["O", 0.025, 0.9347, 0.7672], ["O", 0.4046, 0.9172, 0.8234], ["Zr", 0.7023, 0.6794, 0.3374], ["N", 0.2312, 0.4531, 0.0634], ["Hf", 0.967, 0.5237, 0.5261], ["Hf", 0.215, 0.3397, 0.4917], ["O", 0.0027, 0.5083, 0.1574], ["Hf", 0.693, 0.4095, 0.5228], ["N", 0.2246, 0.0952, 0.8487], ["Zr", 0.4016, 0.7454, 0.7467], ["O", 0.2175, 0.7319, 0.7935], ["O", 0.6525, 0.3339, 0.7026], ["O", 0.6048, 0.537, 0.9317], ["Zr", 0.4257, 0.5142, 0.9665], ["O", 0.4783, 0.5532, 0.1487], ["O", 0.3363, 0.597, 0.3463], ["Zr", 0.0689, 0.1649, 0.2291], ["O", 0.3704, 0.5566, 0.7924], ["O", 0.5439, 0.0553, 0.0059], ["O", 0.0972, 0.9954, 0.3031], ["N", 0.2631, 0.1894, 0.5984], ["Zr", 0.0689, 0.9911, 0.9414], ["O", 0.7467, 0.5556, 0.1829], ["N", 0.5012, 0.0489, 0.5648], ["Hf", 0.7076, 0.8664, 0.8732], ["O", 0.8585, 0.8301, 0.6403], ["O", 0.2046, 0.7029, 0.1724], ["Zr", 0.4543, 0.1844, 0.4272], ["O", 0.7091, 0.0155, 0.734], ["O", 0.5896, 0.5513, 0.6088], ["N", 0.0867, 0.5944, 0.4024], ["Zr", 0.8437, 0.1535, 0.0424], ["O", 0.7228, 0.3145, 0.1522], ["O", 0.864, 0.464, 0.9265], ["Zr", 0.8699, 0.393, 0.2308], ["O", 0.6332, 0.782, 0.4984]]}, "structure_after_r2scan": {"lattice_angstrom": [[11.283, 0.044, 0.326], [0.044, 10.639, 0.034], [0.326, 0.034, 11.063]], "sites_fractional": [["N", 0.6271, 0.513, 0.3779], ["O", 0.3945, 0.6799, 0.9705], ["Zr", 0.3402, 0.0457, 0.688], ["O", 0.8156, 0.0463, 0.5085], ["Hf", 0.4491, 0.5554, 0.4769], ["Zr", 0.6242, 0.132, 0.6302], ["O", 0.5455, 0.7767, 0.2971], ["N", 0.2378, 0.1357, 0.1222], ["Zr", 0.1983, 0.7197, 0.9759], ["O", 0.7428, 0.2395, 0.9188], ["O", 0.4699, 0.271, 0.2464], ["O", 0.9849, 0.0536, 0.1], ["Zr", 0.5822, 0.4167, 0.2283], ["O", 0.8255, 0.2485, 0.664], ["O", 0.5604, 0.026, 0.3284], ["Zr", 0.7012, 0.6822, 0.6681], ["Hf", 0.7279, 0.6029, 0.006], ["N", 0.4037, 0.7346, 0.5554], ["Zr", 0.1576, 0.0408, 0.4783], ["O", 0.5827, 0.7764, 0.7748], ["Zr", 0.8828, 0.8564, 0.4802], ["O", 0.8226, 0.9975, 0.9372], ["Hf", 0.2033, 0.733, 0.5211], ["Hf", 0.8797, 0.0792, 0.7584], ["O", 0.9795, 0.3009, 0.1088], ["Zr", 0.587, 0.946, 0.1554], ["O", 0.0583, 0.8597, 0.4971], ["O", 0.0157, 0.1116, 0.6212], ["Zr", 0.9666, 0.744, 0.8034], ["O", 0.0764, 0.5849, 0.8925], ["N", 0.6378, 0.783, 0.0605], ["Zr", 0.0769, 0.4279, 0.9986], ["O", 0.8791, 0.6751, 0.4137], ["Hf", 0.1847, 0.5242, 0.7339], ["O", 0.1725, 0.3696, 0.8429], ["N", 0.4538, 0.3022, 0.9927], ["Zr", 0.2437, 0.9227, 0.2166], ["Hf", 0.9243, 0.2269, 0.4903], ["O", 0.7824, 0.8916, 0.3196], ["N", 0.4134, 0.9059, 0.1393], ["O", 0.2339, 0.3651, 0.29], ["Hf", 0.3262, 0.295, 0.1375], ["Hf", 0.7378, 0.0881, 0.3429], ["N", 0.8825, 0.2007, 0.3033], ["Hf", 0.4425, 0.7061, 0.1514], ["O", 0.4756, 0.1322, 0.7713], ["N", 0.6439, 0.234, 0.4606], ["Hf", 0.5713, 0.2011, 0.8963], ["N", 0.7926, 0.7194, 0.8646], ["O", 0.8038, 0.513, 0.6559], ["N", 0.0923, 0.2194, 0.4119], ["N", 0.0756, 0.3955, 0.62], ["Zr", 0.3459, 0.018, 0.9666], ["Zr", 0.4372, 0.8936, 0.431], ["O", 0.7167, 0.085, 0.1563], ["O", 0.2537, 0.9181, 0.5886], ["N", 0.8677, 0.411, 0.4371], ["O", 0.2781, 0.8036, 0.3664], ["O", 0.0287, 0.7997, 0.9645], ["Zr", 0.1941, 0.5487, 0.2479], ["N", 0.3224, 0.0439, 0.3676], ["O", 0.4017, 0.3668, 0.4697], ["N", 0.2114, 0.9058, 0.0203], ["Zr", 0.1196, 0.2219, 0.7433], ["Hf", 0.7763, 0.3887, 0.8036], ["N", 0.9784, 0.1801, 0.8721], ["O", 0.0605, 0.6502, 0.6547], ["O", 0.2761, 0.5406, 0.5683], ["O", 0.9953, 0.9296, 0.7767], ["O", 0.3851, 0.9031, 0.8171], ["Zr", 0.7187, 0.7051, 0.3273], ["N", 0.2524, 0.4625, 0.056], ["Hf", 0.9757, 0.54, 0.5255], ["Hf", 0.2093, 0.3527, 0.4849], ["O", 0.0316, 0.5165, 0.1715], ["Hf", 0.692, 0.4113, 0.5213], ["N", 0.2189, 0.0905, 0.8409], ["Zr", 0.409, 0.7301, 0.7437], ["O", 0.2287, 0.7191, 0.7842], ["O", 0.6202, 0.3058, 0.7294], ["O", 0.6362, 0.5016, 0.8787], ["Zr", 0.4398, 0.4879, 0.9376], ["O", 0.5485, 0.5447, 0.095], ["O", 0.3955, 0.571, 0.2916], ["Zr", 0.0686, 0.1658, 0.2306], ["O", 0.3697, 0.5292, 0.7828], ["O", 0.5576, 0.0273, 0.9781], ["O", 0.0914, 0.9941, 0.3055], ["N", 0.2575, 0.1901, 0.5859], ["Zr", 0.0647, 0.9945, 0.9408], ["O", 0.7832, 0.5864, 0.1852], ["N", 0.4881, 0.0368, 0.5534], ["Hf", 0.6879, 0.8794, 0.8967], ["O", 0.8589, 0.7827, 0.6455], ["O", 0.246, 0.7151, 0.1593], ["Zr", 0.4433, 0.1789, 0.4203], ["O", 0.7037, 0.0173, 0.7486], ["O", 0.5758, 0.546, 0.6076], ["N", 0.1196, 0.5793, 0.4156], ["Zr", 0.8482, 0.1661, 0.053], ["O", 0.7345, 0.345, 0.1605], ["O", 0.862, 0.471, 0.9387], ["Zr", 0.8788, 0.4155, 0.2433], ["O", 0.6812, 0.7651, 0.507]]}, "run_times": ["r²SCAN and HSE06 on the channel's crystal in our DFT code (8 atoms): 8 s on 16 vCPUs (Intel Xeon).", "melt, quench and vibrations of the glass with PET-MAD, 6 runs (104 atoms): 1,977 to 2,547 s each on 4 vCPUs (AMD EPYC).", "r²SCAN relaxation of the glass in our DFT code, 6 runs (104 atoms): 116 to 1,051 s each on 16 vCPUs (AMD EPYC, Intel Xeon).", "levels of the glass in our DFT code, once with HSE06 and twice with dielectric-dependent PBE0, 6 runs (104 atoms): 361 to 613 s each on 16 vCPUs (AMD EPYC, Intel Xeon).", "melt and quench of the insulator on the channel with PET-MAD, 10 runs (274 atoms): 1,309 to 3,996 s each on 16 vCPUs (AMD EPYC).", "r²SCAN relaxation of the stack in our DFT code, 10 runs (370 atoms): 213 to 628 s each on 16 vCPUs (AMD EPYC, Intel Xeon)."]}